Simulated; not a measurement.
{"formula": "Y2SeS", "space_group": "R3m", "property": "plasma frequency and Fermi velocity", "method": {"name": "r²SCAN", "program": "The DFT code and BoltzTraP2 26.3.1", "known_error": "In our tests on 28 metals, its plasma frequencies missed the measured ones by 13% in the median and were mostly too high, most of all in the magnets Fe and FeSn, at 1.7 and 2.6 times the measured."}, "notes": ["BoltzTraP2 interpolated the bands from 663 irreducible k-points. The sums over the Fermi surface are at 300 K, without spin–orbit coupling. The plasma frequency is Drude's, unscreened. All electrons are taken to have one mean free path λ, which isn't calculated. Correlations that make electrons heavier are left out."], "caution": "Some of these results are doubtful; see the notes after them.", "structure": {"cell": {"a": 3.909, "c": 20.608}, "sites": [["Y", "3a", 0, 0, 0], ["Y", "3a", 0, 0, 0.1851], ["Se", "3a", 0, 0, 0.4244], ["S", "3a", 0, 0, 0.5951]], "relaxed_in": "r²SCAN", "starting_structure": "a calculated one from the Alexandria database"}, "values": {"plasma_frequency_eV": 1.26, "rms_fermi_velocity_1e5_m_per_s": 3.46, "resistivity_times_mean_free_path_1e-16_ohm_m2": 113, "lowest_plasma_frequency_eV": 1.01, "highest_plasma_frequency_eV": 1.37, "resistivity_times_mean_free_path_along_best_axis_1e-16_ohm_m2": 95.9, "resistivity_times_mean_free_path_along_worst_axis_1e-16_ohm_m2": 176}, "ground_state": {"method": "r²SCAN", "program": "dft", "energy_above_hull_meV_per_atom": 0, "magnetic_order": "none"}, "notes_on_the_results": {"notes": ["The plasma frequency is 1.37 eV in the ab plane and 1.01 along c, with a root mean square of 1.26. On their own k-mesh, these sums have 0.12 states per eV and atom at the Fermi level.", "The resistivity times λ is 95.9 × 10⁻¹⁶ Ω m² in the ab plane and 176 along c, with a harmonic mean of 113.", "In this method it has few carriers, whose number rests on a slight overlap of the bands, so these figures are only rough."]}, "run_times": {"this_property": ["r²SCAN single point with band energies, 4 runs (4 atoms, 500 k-points): from 12 s (bands at 98 k-points) to 18 s (bands at 320 k-points) on 4 vCPUs, summing to 60 s.", "r²SCAN single point with band energies (4 atoms, 500 k-points, bands at 663 k-points): 11 s on 16 vCPUs (AMD EPYC).", "BoltzTraP2, band interpolation and Boltzmann transport, 3 runs (4 atoms, 3 bands): from 3 s (98 irreducible k-points) to 4 s (663 irreducible k-points) on 4 vCPUs (AMD EPYC), summing to 10 s.", "Together these used 7.6 vCPU-minutes."]}}